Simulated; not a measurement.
{"formula": "K3Na4Hg4", "space_group": "Immm", "property": "orbital make-up of the electronic states", "method": {"name": "r²SCAN, with Löwdin's projections of the states", "program": "our DFT code", "known_error": "In our tests on 61 crystals, our DFT code and VASP agreed within 0.05 eV on a centre and 1 point on a share nine times in ten, but another choice of orbitals often changes a share by 10 to 60% of itself, and typically moves a centre by 0.1 eV, or by 0.3 for an early metal's d and 0.7 for a metal's p."}, "notes": ["Our DFT code projects the states on free atoms' orbitals, made orthogonal by Löwdin's method, and our own script averages over energy, so counts and shares are approximate.", "A shell's centre is the mean energy of the middle 80% of its filled states, over all its element's atoms, and its marks are the means around their 10% and 90% points. Its count includes its share of the bonds, so a formally empty shell has one too.", "Energies are from the Fermi level, and states are counted down to −17 eV. A shell may have gaps between its marks, so its centre is a mean and needn't be a level. Weight in a distant band can pull a mark far out, and the centre too.", "Densities of states are of both spins, and are converged to about 5%, except beside narrow peaks and in dips. Those at the Fermi level are averaged over about 0.1 eV, so beside a steep edge they take in its tail.", "The empty d shell of K isn't projected on, though those of Ca, Sr and Ba are. So the other atoms' figures take in part of that weight, and can read up to about a fifth higher than they would beside one of those three.", "These states are calculated without spin–orbit coupling, which would split Hg 5d."], "caution": "Some of these results are doubtful; see the notes after them.", "structure": {"cell": {"a": 5.094, "b": 8.784, "c": 17.12}, "sites": [["K", "2a", 0, 0, 0], ["K", "4j", 0.5, 0, 0.3772], ["Na", "8l", 0, 0.3009, 0.3269], ["Hg", "4h", 0, 0.1674, 0.5], ["Hg", "4i", 0, 0, 0.2196]], "relaxed_in": "r²SCAN", "starting_structure": "a calculated one from the Alexandria database"}, "values": {"filled_shells": {"K 3p": {"electrons_per_atom": 6.0, "centre_eV": -15.65, "lower_mark_eV": -15.7, "upper_mark_eV": -15.6}, "Hg 5d": {"electrons_per_atom": 10.0, "centre_eV": -7.6, "lower_mark_eV": -7.9, "upper_mark_eV": -7.4}}, "states_at_the_fermi_level_per_eV_per_atom": 0.37, "mean_states_per_eV_per_atom_in_ranges_from_the_fermi_level": {"−1.5 to 0 eV": 0.42, "−0.3 to 0 eV": 0.44, "0 to 0.3 eV": 0.49, "0 to 1.5 eV": 0.61}, "shares_at_the_fermi_level_percent": {"the rest": 100}, "states_at_the_fermi_level_per_eV_per_atom_of_its_element": {"Hg 5d": 0.004}}, "ground_state": {"method": "r²SCAN", "program": "our DFT code", "energy_above_hull_meV_per_atom": 19, "magnetic_order": "none"}, "notes_on_the_results": {"notes": ["Within 1.5 eV of the Fermi level the density of states, per eV and atom and averaged over about 0.1 eV, is highest (0.75) at +0.85 eV. Within 1.5 eV of the Fermi level it is lowest (0.087) at the lower end of that range.", "The rest of the states lies in shells that aren't named, such as most elements' outer s, or in no orbital, as between the atoms. At the Fermi level it is so large that the named shells are a poor description. Most metals' empty p shells aren't projected on, so their neighbours' counts and shares take in part of that weight."]}, "run_times": {"this_property": ["Our DFT code, r²SCAN single point with density of states (11 atoms, 7×7×7 k-mesh, 14×14×14 k-mesh for the density of states): 78 s on 16 vCPUs (Intel Xeon)."]}}